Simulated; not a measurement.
{"formula": "PaOCl", "space_group": "R-3m", "property": "electric field gradients and quadrupole couplings", "method": {"name": "r²SCAN+rVV10", "program": "dft", "known_error": "In our tests on 74 crystals, none a known magnet or with a U, 83 quadrupole couplings lay typically 10% from the measured ones, but small ones can be far off, and in four salts with nearly degenerate d orbitals Fe's Mössbauer splittings were mostly 1.6 to 3 times too large."}, "notes": ["The gradients are for atoms at rest. Vzz is the tensor's principal value of largest size. A coupling is the size of eQVzz/h, for the isotope's tabulated quadrupole moment Q (Stone, IAEA, INDC(NDS)-0833, 2021).", "Spin–orbit coupling is left out, which can move the gradients at and beside Pa. In our tests it moved some heavy elements' by next to nothing, and Bi's in Bi₂Se₃ by over half.", "The remaining notes are on the crystal's structure and ground state.", "Few compounds of Pa have been made, so a missing competing phase is likelier than usual.", "A partly filled 5f shell has several states in r²SCAN, and a calculation can end in one that is up to 0.1 eV per atom above the lowest, with another gap and another ranking of the magnetic orders.", "r²SCAN puts the filled 5f levels of protactinium too high and the empty ones too low, so the real gap may be much wider than r²SCAN's, as it was by 1.5 to 2 eV in our tests of three dioxides.", "The ground state's two gaps alone don't show whether spin–orbit coupling has inverted the bands.", "r²SCAN+rVV10 can choose the wrong magnetic order, or give one to a crystal that really has none."], "caution": "The crystal's structure or ground state is in some doubt; see the notes after the results.", "structure": {"cell": {"a": 3.915, "c": 28.01}, "sites": [["Pa", "6c", 0, 0, 0.215], ["O", "6c", 0, 0, 0.1298], ["Cl", "6c", 0, 0, 0.3846]], "relaxed_in": "r²SCAN+rVV10", "starting_structure": "a calculated one from the Alexandria database"}, "values": {"sites": {"Pa": {"Vzz_1e21_V_per_m2": null}, "O": {"Vzz_1e21_V_per_m2": 1.74, "asymmetry": 0.03, "isotope": "17O", "quadrupole_coupling_size_MHz": 1.08, "highest_NQR_line_MHz": 0.323}, "Cl": {"Vzz_1e21_V_per_m2": 0.37, "asymmetry": 0.43, "isotope": "35Cl", "quadrupole_coupling_size_MHz": 0.728, "highest_NQR_line_MHz": 0.375}}}, "ground_state": {"method": "r²SCAN+rVV10", "program": "dft", "energy_above_hull_meV_per_atom": 34, "magnetic_order": "antiferromagnetic"}, "notes_on_the_results": {"notes": ["In 10²¹ V/m², Vzz comes out as +29.8 (asymmetry 0.03) at Pa. That isn't given as a value, since the f shell may be partly filled, and this calculation can't be relied on for which of its orbitals are filled.", "By Löwdin's projections, Cl's p orbital along the axis of Vzz holds 1.78 electrons, and the two across it 1.78 each on average. These counts move charge from anions to cations, so they compare only between sites with like neighbours, and to about 0.03 electron. In our tests an imbalance of under 0.2 electron followed the gradient poorly.", "The gradients are those of the magnetic state, whose order, uneven filling of the orbitals or slight distortion can give a site a gradient or an asymmetry that the structure's symmetry forbids. Where it makes a site's atoms differ, the largest is given. Vzz runs from +0.26 to +0.37 at Cl, from +28.0 to +29.8 at Pa and from +0.74 to +1.74 at O. An NQR line leaves out the hyperfine field of that order, which would split it.", "The remaining notes are on the crystal's structure and ground state.", "Learned potentials relaxed some other structures of this formula and put them higher, and DFT didn't calculate them, so one may still be lower.", "The ground state's moments on protactinium are the spins alone, without the orbital moments that spin–orbit coupling brings. The real moments on protactinium, and their order, may be quite different, or they may vanish.", "In its magnetic order, a distortion strains the crystal by up to 0.5% and shifts atoms by up to 0.06 Å, which is averaged out in the structure that is given."]}, "run_times": {"this_property": ["r²SCAN+rVV10 single point with electric field gradients (24 atoms, 200 k-points, spin-polarised): 2.5 min on 16 vCPUs (Intel Xeon).", "r²SCAN+rVV10 single point (24 atoms, 200 k-points, spin-polarised): 2.7 min on 16 vCPUs (Intel Xeon).", "Together these used 83 vCPU-minutes."]}}